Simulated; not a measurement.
{"formula": "EuGdH4", "space_group": "P4/mmm", "property": "Mössbauer parameters", "of": {"nucleus": "151Eu"}, "method": {"name": "r²SCAN", "program": "dft", "known_error": "In our tests its isomer shifts missed 26 measured ones by 1.3 mm/s on average, of a range of 14."}, "notes": ["The parameters are for atoms at rest. Velocities are for the γ ray of 21.54 keV. The coupling is eQVzz, for the ground level's tabulated quadrupole moment Q of +903 mb (Stone, IAEA, INDC(NDS)-0833, 2021).", "The isomer shift is against EuF₃, from the density at the nucleus by a straight line that is fitted to the measured shifts of 26 sites. It spreads the shifts of Eu(II) about half as widely again as they are measured. For Eu(III) it has held only in oxides and a fluoride. Beside Cl and Br, r²SCAN left that ion partly divalent, and its shift 4 mm/s too low. We haven't compared this nucleus's calculated couplings with measured ones.", "Spin–orbit coupling is left out, which can move the gradients at and beside Eu and Gd. In our tests it moved some heavy elements' by next to nothing, and Bi's in Bi₂Se₃ by over half.", "The gradients are those of the magnetic state, whose order, uneven filling of the orbitals or slight distortion can give a site a gradient or an asymmetry that the structure's symmetry forbids.", "In a metal, Eu that is really trivalent or of intermediate valence can come out too nearly divalent, with a shift that is several mm/s too low.", "The remaining notes are on the crystal's structure and ground state.", "r²SCAN puts Eu's filled 4f levels too high, which narrows the gap of a compound of divalent Eu or closes it, and its volume can be 5% too small.", "r²SCAN can choose the wrong magnetic order in a metal."], "values": {"sites": {"Eu": {"isomer_shift_mm_per_s": -8.5, "quadrupole_coupling_mm_per_s": -4.65, "Vzz_1e21_V_per_m2": -3.7, "asymmetry": 0, "Vzz_axis": "along c"}}}, "structure": {"cell": {"a": 3.827, "c": 5.48}, "sites": [["Eu", "1a", 0, 0, 0], ["Gd", "1d", 0.5, 0.5, 0.5], ["H", "4i", 0, 0.5, 0.2672]], "relaxed_in": "r²SCAN", "starting_structure": "a calculated one, made by putting other elements into a structure from the Materials Project or the Crystallography Open Database and relaxing it with the learned potential PET-OMat"}, "ground_state": {"method": "r²SCAN", "program": "dft", "energy_above_hull_meV_per_atom": 18, "magnetic_order": "ferromagnetic"}, "notes_on_the_results": {"notes": ["No hyperfine field is given, since in our tests at Eu and Gd its contact part was 3 to 8 times the whole measured field."]}, "run_times": {"this_property": ["r²SCAN single point with electric field gradients, 3 runs (6 atoms, spin-polarised): from 43 s (2,268 k-points) to 4.6 min (4,840 k-points) on 16 vCPUs (Intel Xeon), summing to 7.0 min."]}}